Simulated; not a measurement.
{"material": "amorphous Ge₂₀P₁₀Se₇₀", "nominal_atomic_percent": {"Ge": 20.0, "P": 10.0, "Se": 70.0}, "how_its_cells_were_made": "A learned potential (a NEP) cooled 6 melts of about 100 atoms (starting temperature 1200 K) at 0.7 K/ps, under 0.3 GPa, and another, PET-MAD, annealed them. VASP, in r²SCAN+rVV10 without spin, then relaxed each glass's atoms and volume at 0 K. The melts were cooled under a load, which was chosen to bring six trial glasses near their measured densities. So fast a quench leaves more disorder than a real glass has, and the composition may really crystallise or unmix.", "cells": 6, "density": {"method": "The volume that VASP's r²SCAN+rVV10 gave after the learned potential's quench.", "known_error": "It was about 4% under the measured density in 32 chalcogenide glasses and films.", "g_per_cm3": 4.01}, "thermal_conductivity": {"method": "Calculated by the harmonic theory of Allen and Feldman, in r²SCAN+rVV10 without spin, by our plane-wave PAW DFT code. That relaxed each cell's atoms again at its volume, to 0.003 eV/Å, and found its force constants by perturbation theory, at 300 eV and Γ. They were interpolated to 4×4×4 wavevectors, with the long-ranged forces of the Born charges. A mode's diffusivity sums its couplings to the others by the heat flux, and we gave that sum's delta function a Gaussian's standard deviation of 0.41 to 0.43 meV, which is four spacings of the lower half of the modes. The modes have Bose–Einstein statistics, and the structure is frozen at every temperature. Anharmonicity, the long free paths of sound waves, any electrons' heat and a film's interfaces are left out.", "known_error": "It usually reads low, and it failed its check on changes. For about 35 chalcogenide glasses and films at room temperature, it gave a median of about 0.75 of the measured value, and 0.6 to 1.15 for eight in ten. Most bulk selenides read about 0.7, as did Ge₂Sb₂Te₅, the best-measured film, while one laboratory's films and two Te-rich glasses mostly read high. It followed the changes among bulk Ge–Ga–Se glasses, but among like tellurides it did worse than assuming none. Other temperatures are unchecked, and many such glasses soften or crystallise below 600 K.", "numerical_tests": "In tests on about ten chalcogenide cells, another k-point moved the value at 300 K by up to 4%, and the recommended 500 eV by about 1% at most. Leaving out the Born charges' forces lowered it by 2 to 6%. VASP's force constants, with our own sum, gave 7% more in one cell. Twice the atoms moved GeSe₂'s by −1 ± 3%.", "cautions": ["Some of these results are doubtful; see the notes after them."], "at_300_k_w_per_m_k": 0.144, "its_standard_error_over_the_cells": 0.004, "by_cell_at_300_k_w_per_m_k": {"1": 0.154, "2": 0.134, "3": 0.132, "4": 0.149, "5": 0.148, "6": 0.146}, "thermal_diffusivity_at_300_k_mm2_per_s": 0.112, "by_temperature_w_per_m_k": {"100 K": 0.129, "150 K": 0.137, "200 K": 0.141, "250 K": 0.143, "300 K": 0.144, "400 K": 0.145, "500 K": 0.146, "600 K": 0.146}, "notes_on_the_results": {"cautions": ["In cell 5, some interpolated modes away from Γ are imaginary, and are left out."]}}, "minimum_thermal_conductivity": {"method": "Cahill and Pohl's formula, for comparison, with the speeds of sound from Voigt's averages of VASP's r²SCAN+rVV10 elastic constants. For those a learned potential proposed how the ions follow a strain.", "known_error": "It reads high. For about 35 chalcogenides, the value at 300 K was a median 1.3 times the measured one, and 1.1 to 2.1 for eight in ten. Such cells' Young's moduli average about 14% under the measured ones, so the speeds are probably a little low.", "longitudinal_and_transverse_speeds_km_per_s": [2.19, 1.2], "at_300_k_w_per_m_k": 0.26, "at_high_temperature_w_per_m_k": 0.26}, "thermodynamics": {"method": "Our harmonic sums over the same r²SCAN+rVV10 modes of our DFT code, at constant volume.", "known_error": "They weren't checked against measurements. They leave out anharmonicity, expansion, the glass transition and the configurational entropy.", "heat_capacity_j_per_g_k": {"100 K": 0.222, "150 K": 0.27, "200 K": 0.296, "250 K": 0.311, "300 K": 0.319, "400 K": 0.329, "500 K": 0.333, "600 K": 0.336}, "vibrational_entropy_at_300_k_j_per_k_and_mole_of_atoms": 39.2, "zero_point_energy_mev_per_atom": 30.2}, "vibrations": {"method": "Our sums over the same harmonic r²SCAN+rVV10 modes and Allen–Feldman diffusivities of our DFT code, with the cells pooled. A participation ratio is 1 where all atoms share a mode's energy equally.", "known_error": "They weren't checked against measurements. In four cells of various glasses, VASP's wavenumbers agreed within about 5 cm⁻¹ (root mean square). So small a cell describes the lowest band poorly, and overstates a localised mode's participation ratio.", "columns": ["per cent of the modes", "their mean diffusivity in mm²/s", "per cent of the conductivity at 300 K", "their mean participation ratio at Γ", "per cent of the infrared intensity at Γ, by the Born charges of every cell"], "by_wavenumber_per_cm": {"0 to 50": [15.4, 0.305, 44.6, 0.43, 1.2], "50 to 100": [24.6, 0.156, 36.2, 0.42, 5.3], "100 to 150": [15.8, 0.076, 11.1, 0.32, 5.5], "150 to 200": [6.8, 0.013, 0.8, 0.11, 3.9], "200 to 250": [8.3, 0.014, 1.0, 0.08, 19.5], "250 to 300": [16.1, 0.037, 5.0, 0.16, 40.9], "300 to 350": [7.5, 0.018, 1.1, 0.09, 11.6], "350 to 400": [4.5, 0.007, 0.2, 0.03, 7.7], "400 to 450": [0.8, 0.003, 0.0, 0.02, 2.8], "450 to 500": [0.1, 0.002, 0.0, 0.02, 0.4], "500 to 550": [0.1, 0.006, 0.0, 0.01, 1.1]}}, "dielectric_response": {"method": "Perturbation theory in r²SCAN+rVV10 by our DFT code, on one shifted k-point, with the ions' part from the harmonic modes at Γ. One soft mode can dominate that part in a cell, so these are medians over every cell.", "known_error": "These weren't checked against measurements, and defect levels in a quenched cell's gap can inflate them. In 99 chalcogenide cells the electronic constant was a median 6% above that of a method in VASP, and the static one 9%. In cell 3, the program warned that the k-points may be too few for this response.", "electronic_dielectric_constant": 6.66, "static_dielectric_constant": 9.74, "mean_born_charges_e": {"Ge": 2.38, "P": 1.32, "Se": -0.87}}, "run_times": ["r²SCAN+rVV10 relaxation, perturbation theory with a field and Allen–Feldman sums in our DFT code, 6 runs (100 atoms): 955 to 1,011 s each on 16 vCPUs (AMD EPYC)."]}